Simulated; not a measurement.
{"material": "amorphous SiO₂/largely crystalline HfO₂ with an oxide layer of 75% Sn and 25% C", "family": "dipole layers between amorphous silica and largely crystalline hafnia", "design": {"dopant": "C", "codopant": "Sn", "share": 75}, "added_cations_1e14_per_cm2": {"C": 1.81, "Sn": 5.44}, "method": "Learned potentials made this structure. NEP89 quenched the two films, and PET-MAD relaxed them, and then, with every mass set to 25 u, melted the middle of the stack at 5000 K, held it at 3200 K for 4.5 ps, cooled it to 1400 K in 9 ps and then to 100 K, and relaxed it. r²SCAN at 500 eV (PAW, Γ point, dipole correction) then relaxed it for up to 12 steps, towards 0.12 eV/Å. Atoms tagged 0 stayed where the potentials put them, and those tagged 2 moved as one body. The undoped stacks' and crystalline oxides' values were calculated beforehand in the DFT code, with the same PAW files. A threshold shift is the vacuum step of a blank, which is the same stack with a layer of HfO₂, less this stack's. In trials with C alone, no chain of bonds joined the silica to the hafnia in 12 of 16 cells. The shift of such a cell is that of two separate faces with the oxide between them, and not of a bonded gate stack. About half of the carbon was free CO₂.", "check_against_measurements": "This method missed its check: for six elements, differences between mean shifts were 0.32 V off, where 0.25 was allowed and predicting no change gives 0.44. That supports a large change's direction, and not its size. The other quantities are unchecked. No measured shift was compared for C. No measured shift was compared for Sn.", "limits": "There is no silicon channel, gate metal or fixed charge, and the layer was put at the interface by hand. The potentials have no explicit long-range electrostatics. PET-MAD's energies favour large dipoles more than r²SCAN's do, so it probably exaggerates differences between layers. The slab's free faces can set its gap. The melt's height is fixed by an assumed volume for each oxide, which the added thickness mostly repeats.", "note": "This is one small glass. Its step scatters from glass to glass by 0.6 to 1.2 V, depending on the layer, so only the mean of many is a prediction. A state's shares are as the DFT code divides it among the atoms, and another division would give other shares.", "zero_of_the_shifts": "The blank only adds HfO₂ to HfO₂, which should shift nothing, yet its vacuum step lies 0.26 ± 0.05 V from that of the stack with no layer, for an unknown cause. So the zero of these shifts is unsure by about that much, and those from the blank were mostly more negative than the measured ones. This layer's mean shift is negative from the blank and positive from the stack with no layer, so the calculation doesn't show which way it moves a threshold.", "threshold_shift_of_all_cells_V": {"mean": -0.036, "standard_error": 0.083, "cells": 109, "mean_from_the_stack_with_no_layer": 0.243}, "r2SCAN": {"vacuum_step_hafnia_less_silica_eV": -0.069, "slab_gap_eV": 2.552, "highest_filled_state_shares": {"O": 0.95, "Si": 0.0, "Hf": 0.05, "Sn": 0.0, "C": 0.0}, "lowest_empty_state_shares": {"O": 0.6, "Si": 0.03, "Hf": 0.04, "Sn": 0.32, "C": 0.0}, "threshold_shift_V": -0.906, "largest_force_left_eV_per_angstrom": 0.072, "dopants": {"C": {"effective_coordination_number": 2.49, "oxygen_bond_angstrom": 1.219, "share_of_its_oxygens_on_Si": 0.0, "share_of_its_oxygens_on_Hf": 0.4}, "Sn": {"effective_coordination_number": 4.62, "oxygen_bond_angstrom": 1.999, "share_of_its_oxygens_on_Si": 0.36, "share_of_its_oxygens_on_Hf": 0.5}}, "Si_O_Si_bridges": 44, "oxygens_on_one_Si": 8, "O_O_bonds": 0}, "structure_from_the_learned_potentials": {"cell_angstrom": [10.5, 10.5, 30.0], "elements": "O O O O O O Si O Si Si Si O O O O O Si Si Si O O O O O O Si Si Si O O O Si O O O O Si O O O O Si O O O O Si Si O O Si Si O O Si O O O O O Si Si Si Si O O O Si O O O Si O O Hf O O Hf O Hf O O O Hf O Hf O O O O Hf O Hf Hf Hf Hf O O O O O O Hf O O O Hf O Hf O O O O Hf O O Hf Hf O O O Hf O O Hf O Hf O O O Hf Hf O O O Hf Hf O O O O Hf O O Sn O O O Sn C O Sn O Sn O O O Sn Sn O O O O O O C O O", "tags": "101110011011010001010010011000100001011110010000100011110011111001010101211122122221221112212111211211222111121122221212211221122111221221112221111111111111111111111111", "positions_angstrom": [[7.914, 2.685, 9.876], [5.072, 6.774, 6.638], [6.533, 4.932, 9.258], [5.657, 2.248, 14.878], [0.317, 8.066, 11.991], [7.881, 7.636, 6.3], [1.552, 8.604, 6.643], [6.42, 8.586, 11.152], [4.894, 5.119, 9.552], [4.148, 9.952, 6.475], [9.13, 0.885, 13.278], [0.089, 5.515, 12.535], [2.979, 3.093, 6.545], [3.462, 2.316, 12.289], [3.766, 5.393, 8.367], [9.77, 1.144, 8.732], [4.413, 2.364, 6.776], [6.463, 7.968, 12.667], [8.202, 1.289, 9.136], [4.422, 3.782, 10.34], [1.189, 4.68, 8.127], [5.832, 3.13, 6.468], [2.265, 0.143, 12.749], [2.469, 7.542, 7.507], [9.342, 5.638, 5.579], [0.999, 6.621, 11.775], [3.621, 0.699, 12.064], [9.357, 4.074, 6.026], [6.7, 7.83, 8.492], [0.802, 9.751, 7.506], [1.093, 6.356, 10.169], [0.252, 5.694, 8.988], [4.373, 0.968, 5.928], [9.897, 6.681, 7.987], [2.63, 5.498, 6.044], [7.617, 4.137, 13.927], [3.447, 0.871, 8.929], [8.578, 2.153, 12.419], [0.548, 9.892, 10.118], [6.017, 2.767, 12.175], [7.846, 4.557, 11.517], [7.42, 2.819, 6.748], [1.883, 1.278, 8.746], [4.639, 6.325, 10.615], [0.444, 3.66, 5.938], [4.423, 2.023, 8.365], [1.805, 4.212, 6.67], [0.62, 0.262, 8.746], [8.033, 0.538, 14.401], [3.784, 10.035, 8.068], [9.432, 7.019, 6.447], [6.34, 7.835, 6.914], [4.911, 0.137, 12.845], [9.462, 4.898, 9.65], [7.322, 8.776, 9.802], [6.555, 8.82, 14.057], [8.34, 2.939, 5.34], [7.462, 1.465, 7.681], [3.988, 7.892, 16.22], [3.748, 0.471, 10.468], [4.551, 3.413, 11.91], [7.97, 4.326, 9.869], [4.083, 6.253, 12.144], [3.541, 6.37, 7.093], [8.438, 3.956, 7.424], [7.472, 10.418, 9.634], [2.795, 9.296, 5.77], [7.482, 3.309, 12.507], [5.598, 9.187, 6.35], [8.864, 8.388, 10.208], [0.24, 7.899, 5.904], [10.009, 9.154, 11.119], [7.814, 3.117, 22.642], [3.335, 3.04, 19.052], [2.305, 6.597, 20.426], [9.412, 6.083, 15.309], [7.813, 10.118, 22.642], [3.975, 1.363, 23.139], [1.428, 6.551, 18.417], [1.31, 6.612, 24.234], [7.857, 1.365, 24.599], [10.342, 6.614, 22.84], [10.341, 3.114, 22.842], [7.834, 3.335, 20.518], [2.604, 4.863, 24.61], [1.31, 3.112, 24.235], [8.676, 6.535, 18.518], [3.534, 9.761, 18.85], [8.567, 1.419, 21.02], [7.857, 4.865, 24.597], [6.564, 3.112, 24.229], [3.758, 8.442, 21.076], [9.227, 4.864, 23.126], [2.093, 3.084, 20.66], [4.862, 4.67, 19.256], [8.03, 10.093, 20.329], [0.164, 1.363, 24.655], [1.277, 4.847, 20.499], [8.853, 0.33, 18.593], [5.417, 1.362, 24.66], [8.199, 3.335, 16.602], [6.101, 10.376, 19.611], [1.31, 10.112, 24.235], [0.163, 4.864, 24.656], [2.563, 6.616, 22.653], [6.028, 2.763, 19.661], [8.846, 5.325, 17.038], [8.962, 4.925, 21.092], [4.751, 1.301, 19.261], [10.34, 10.112, 22.843], [2.607, 2.7, 15.064], [4.088, 6.571, 19.26], [5.088, 10.113, 22.847], [6.564, 6.612, 24.228], [2.604, 1.366, 24.611], [5.417, 8.362, 24.66], [5.126, 8.367, 19.52], [9.227, 1.363, 23.127], [1.288, 8.316, 20.438], [2.562, 3.117, 22.652], [7.814, 6.617, 22.642], [8.127, 6.686, 20.419], [10.16, 8.839, 14.885], [2.605, 8.365, 24.608], [3.976, 8.362, 23.137], [6.655, 5.179, 19.96], [5.916, 7.773, 16.021], [5.417, 4.863, 24.66], [7.856, 8.364, 24.596], [6.697, 8.118, 20.608], [2.222, 10.01, 20.602], [9.498, 1.973, 17.721], [0.163, 8.362, 24.657], [5.088, 3.113, 22.847], [6.784, 5.76, 16.099], [6.564, 10.112, 24.229], [9.228, 8.363, 23.126], [4.91, 3.917, 17.226], [3.766, 1.233, 20.978], [0.331, 4.973, 17.288], [5.088, 6.612, 22.845], [3.975, 4.862, 23.138], [2.562, 10.119, 22.652], [3.813, 4.665, 21.002], [8.892, 5.698, 13.492], [1.223, 1.26, 20.416], [6.172, 7.988, 17.882], [0.909, 2.144, 17.402], [2.783, 2.904, 17.021], [9.234, 8.686, 15.551], [5.539, 9.96, 16.092], [6.349, 3.781, 15.834], [2.531, 4.925, 17.406], [3.61, 9.797, 16.765], [3.958, 1.258, 17.335], [4.345, 4.767, 12.763], [7.774, 7.037, 12.695], [1.778, 1.056, 14.43], [6.082, 0.359, 14.413], [5.037, 7.232, 12.985], [10.401, 1.361, 14.129], [1.99, 10.161, 15.775], [8.306, 8.549, 16.243], [9.114, 8.461, 20.947], [2.527, 6.627, 12.303], [1.414, 5.504, 17.721], [9.365, 10.208, 12.173], [9.1, 3.338, 19.0]]}, "structure_after_r2SCAN": {"cell_angstrom": [10.5, 10.5, 30.0], "elements": "O O O O O O Si O Si Si Si O O O O O Si Si Si O O O O O O Si Si Si O O O Si O O O O Si O O O O Si O O O O Si Si O O Si Si O O Si O O O O O Si Si Si Si O O O Si O O O Si O O Hf O O Hf O Hf O O O Hf O Hf O O O O Hf O Hf Hf Hf Hf O O O O O O Hf O O O Hf O Hf O O O O Hf O O Hf Hf O O O Hf O O Hf O Hf O O O Hf Hf O O O Hf Hf O O O O Hf O O Sn O O O Sn C O Sn O Sn O O O Sn Sn O O O O O O C O O", "tags": "101110011011010001010010011000100001011110010000100011110011111001010101211122122221221112212111211211222111121122221212211221122111221221112221111111111111111111111111", "positions_angstrom": [[7.927, 2.682, 9.871], [5.072, 6.774, 6.638], [6.518, 4.904, 9.324], [5.831, 2.212, 14.77], [0.26, 8.052, 11.979], [7.881, 7.636, 6.3], [1.552, 8.604, 6.643], [6.389, 8.588, 11.107], [4.87, 5.114, 9.574], [4.148, 9.952, 6.475], [9.12, 0.842, 13.257], [0.132, 5.497, 12.503], [2.979, 3.093, 6.545], [3.427, 2.28, 12.271], [3.766, 5.393, 8.367], [9.77, 1.144, 8.732], [4.413, 2.364, 6.776], [6.482, 7.94, 12.603], [8.202, 1.289, 9.136], [4.307, 3.801, 10.329], [1.189, 4.68, 8.127], [5.832, 3.13, 6.468], [2.396, 0.024, 12.79], [2.469, 7.542, 7.507], [9.342, 5.638, 5.579], [1.003, 6.64, 11.76], [3.681, 0.672, 12.064], [9.357, 4.074, 6.026], [6.7, 7.83, 8.492], [0.802, 9.751, 7.506], [1.098, 6.372, 10.15], [0.252, 5.694, 8.988], [4.373, 0.968, 5.928], [9.897, 6.681, 7.987], [2.63, 5.498, 6.044], [7.655, 4.127, 13.939], [3.447, 0.871, 8.929], [8.404, 2.041, 12.428], [0.542, 9.881, 10.109], [5.951, 2.899, 12.125], [7.928, 4.504, 11.556], [7.42, 2.819, 6.748], [1.883, 1.278, 8.746], [4.631, 6.328, 10.626], [0.444, 3.66, 5.938], [4.423, 2.023, 8.365], [1.805, 4.212, 6.67], [0.62, 0.262, 8.746], [8.126, 0.471, 14.47], [3.784, 10.035, 8.068], [9.432, 7.019, 6.447], [6.34, 7.835, 6.914], [5.054, 0.187, 12.751], [9.459, 4.904, 9.645], [7.314, 8.782, 9.784], [6.642, 8.784, 13.976], [8.34, 2.939, 5.34], [7.462, 1.465, 7.681], [3.918, 7.796, 16.053], [3.754, 0.458, 10.456], [4.45, 3.437, 11.902], [7.979, 4.315, 9.904], [4.054, 6.28, 12.15], [3.541, 6.37, 7.093], [8.438, 3.956, 7.424], [7.465, 10.42, 9.618], [2.795, 9.296, 5.77], [7.429, 3.29, 12.55], [5.598, 9.187, 6.35], [8.855, 8.384, 10.159], [0.24, 7.899, 5.904], [9.982, 9.142, 11.092], [7.794, 2.918, 22.594], [3.334, 2.862, 18.996], [2.299, 6.424, 20.381], [9.354, 6.212, 15.179], [7.794, 9.919, 22.595], [3.955, 1.164, 23.092], [1.371, 6.38, 18.372], [1.29, 6.413, 24.187], [7.838, 1.166, 24.552], [10.322, 6.415, 22.793], [10.321, 2.915, 22.795], [7.835, 3.122, 20.484], [2.585, 4.664, 24.563], [1.29, 2.913, 24.187], [8.643, 6.429, 18.438], [3.516, 9.595, 18.783], [8.539, 1.198, 20.987], [7.837, 4.666, 24.55], [6.545, 2.913, 24.182], [3.742, 8.253, 21.018], [9.208, 4.664, 23.079], [2.096, 2.902, 20.617], [4.869, 4.491, 19.236], [8.019, 9.9, 20.269], [0.144, 1.164, 24.608], [1.288, 4.665, 20.433], [8.819, 0.171, 18.517], [5.398, 1.163, 24.613], [8.185, 3.345, 16.678], [6.08, 10.182, 19.575], [1.291, 9.913, 24.188], [0.143, 4.665, 24.609], [2.544, 6.417, 22.606], [6.032, 2.567, 19.585], [8.827, 5.359, 16.886], [8.951, 4.724, 21.039], [4.744, 1.117, 19.215], [10.32, 9.913, 22.796], [2.69, 2.543, 15.024], [4.076, 6.38, 19.212], [5.068, 9.914, 22.8], [6.544, 6.412, 24.181], [2.585, 1.167, 24.564], [5.397, 8.162, 24.612], [5.106, 8.192, 19.476], [9.208, 1.164, 23.08], [1.284, 8.138, 20.376], [2.543, 2.918, 22.604], [7.795, 6.418, 22.594], [8.136, 6.485, 20.376], [10.053, 8.943, 14.857], [2.585, 8.166, 24.561], [3.957, 8.163, 23.09], [6.675, 4.984, 19.88], [5.843, 7.675, 15.904], [5.397, 4.663, 24.612], [7.837, 8.165, 24.549], [6.688, 7.89, 20.514], [2.213, 9.831, 20.556], [9.489, 1.816, 17.68], [0.143, 8.162, 24.609], [5.068, 2.914, 22.8], [6.736, 5.714, 15.983], [6.545, 9.912, 24.182], [9.208, 8.164, 23.079], [4.898, 3.803, 17.181], [3.766, 1.052, 20.925], [0.278, 4.888, 17.121], [5.069, 6.413, 22.798], [3.955, 4.663, 23.091], [2.543, 9.92, 22.605], [3.817, 4.459, 20.96], [8.895, 5.687, 13.386], [1.23, 1.081, 20.342], [6.049, 7.883, 17.757], [0.893, 1.976, 17.244], [2.767, 2.759, 16.989], [9.14, 8.733, 15.528], [5.474, 9.863, 15.971], [6.361, 3.721, 15.85], [2.469, 4.754, 17.364], [3.563, 9.661, 16.714], [3.948, 1.106, 17.275], [4.19, 4.779, 12.758], [7.768, 6.984, 12.525], [1.768, 0.941, 14.427], [6.154, 0.296, 14.384], [5.071, 7.199, 12.992], [10.469, 1.406, 13.898], [1.926, 10.02, 15.74], [8.229, 8.544, 16.235], [9.1, 8.267, 20.89], [2.526, 6.745, 12.277], [1.36, 5.363, 17.638], [9.302, 10.178, 12.13], [9.215, 3.02, 19.086]]}, "run_times": ["melt and quench of 2 cells with the learned potential PET-MAD, 64 runs (168 atoms): 2,251 to 5,944 s each on 4 vCPUs (AMD EPYC, Intel Xeon).", "r²SCAN relaxation, 119 runs (168 atoms): 182 to 920 s each on 16 vCPUs (AMD EPYC, Intel Xeon).", "HSE06 single point, 4 runs (168 atoms): 528 to 928 s each on 16 vCPUs (AMD EPYC, Intel Xeon)."]}